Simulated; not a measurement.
{"formula": "ThPt2Si2", "space_group": "P4/nmm", "property": "Bader charges", "method": {"name": "r²SCAN, with Bader's analysis of the density", "program": "our DFT code", "known_error": "In our tests on over 100 crystals, our DFT code's and VASP's mean charges of an element differed by 0.01 e in the median, and by about 0.3 e at most, in perchlorates, where our DFT code's match a calculation with all the electrons."}, "notes": ["Sites are numbered by element in the order of the structure's list, and are given only where an element's atoms differ by 0.05 e or more.", "A Bader charge is not an oxidation state: in a salt it's usually smaller, and in an alloy it also counts how the atoms share the space.", "Our own script averages the atoms' charges, and gives any maximum of the density on a bond between two like atoms of a non-metal or metalloid to those atoms.", "Electrons between the atoms, as in an electride, count as an atom's unless the density has a maximum there.", "The values leave out spin–orbit coupling."], "values": {"mean_charges_e": {"Th": 1.96, "Pt": -1.74, "Si": 0.76}, "charges_of_unlike_sites_e": {"Pt1": -1.37, "Pt2": -2.12, "Si1": 0.89, "Si2": 0.64}, "mean_basin_volumes_Å3": {"Th": 20.8, "Pt": 22.5, "Si": 11.9}}, "structure": {"origin_choice": 2, "cell": {"a": 4.277, "c": 9.801}, "sites": [["Th", "2c", 0.25, 0.25, 0.2499], ["Pt", "2a", 0.75, 0.25, 0], ["Pt", "2c", 0.25, 0.25, 0.6189], ["Si", "2b", 0.75, 0.25, 0.5], ["Si", "2c", 0.25, 0.25, 0.8684]], "relaxed_in": "r²SCAN", "starting_structure": "a calculated one from the Materials Project"}, "ground_state": {"method": "r²SCAN", "program": "our DFT code", "energy_above_hull_meV_per_atom": 0, "magnetic_order": "none"}, "run_times": {"this_property": ["Our DFT code, r²SCAN single point with Bader charges (10 atoms, 486 k-points): 41 s on 4 vCPUs (AMD EPYC)."]}}